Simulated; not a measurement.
{"material": "GaN with Mg on 37.5% of the cation sites and W on 12.5% of the cation sites, stress-free", "wanted": "its permittivity, stiffness and piezoelectric constants", "series": ["GaN with 3n Mg on cation sites and n W on cation sites, in a cell of 48 formula units, stress-free: the number n changes"], "method": "Plane-wave PAW DFT in our DFT code, at 0 K, in a neutral periodic cell of 48 formula units, Ga24Mg18W6N48, with a smooth cutoff centred at 570 eV (510 in HSE06). Structures were searched with the learned potential PET-MAD, and relaxed on the forces of r²SCAN+rVV10. The cations are in one fixed quasi-random arrangement. The cell's a and c are relaxed, and it keeps its hexagonal shape. Values in r²SCAN, PBEsol, LDA and HSE06 are each relaxed again in that functional, on its own lattice. Gaps are between the last filled and the first empty level on four k-points that include Γ, after a search for lower electronic states. Optical permittivities and Born charges are by perturbation theory, on k-points that our DFT code refines. The ions' harmonic response, the stiffness and the Berry phases are by finite differences on a shifted 2×2×2 k-mesh, and in HSE06 on those four points.", "definitions": "Permittivities are relative and at fixed strain, stiffnesses are at fixed field, and piezoelectric constants are the proper ones. All are those of one domain, with no part from moving walls, hopping defects or a change of phase. Axis 3 is c, from a cation to the anion that it bonds along c, and the tensors are averaged about it. d33f = e33/C33 and e31f = e31 − e33·C13/C33 are a clamped film's, kt² = e33²/(e33² + ε₀·ε33·C33), and the sound speed is the longitudinal one at open circuit. The effective polar frequency is that at which one vibration with all the Born charges' strength would give the ions' part of the permittivity. The shifts are means along axis 3, for a field or a strain along it, and linearity is tested only there. Coordinations are Hoppe's effective ones.", "known_errors": ["Mean errors of r²SCAN+rVV10 against measurements at room temperature, with marks that were set beforehand: undoped wurtzites' stiffness, 5% on 15 values (mark 10%); undoped wurtzites' piezoelectric constants, 17% on 6 values (mark 20%); undoped wurtzites' static permittivity, 8% on 5 values (mark 15%); d33 in wurtzite alloys other than AlScN, 57% on 4 values (mark 30%), which misses; their gain in d33, 37% on 6 changes with doping (mark 50%); wurtzites' optical permittivity, 12% on 11 values (mark 10%) and 37% on 5 changes with doping (mark 50%), which misses.", "For GaN alone, the sizes were off by these amounts: static permittivity +0 to +1% (2 values); stiffness −2 to +5% (5 values); optical permittivity +1% (1 value).", "Most alloys' measured values are films' or resonators', and laboratories differ by up to about half, so that error may not all be the method's. Strained films, GaN's piezoelectric constants and hosts other than AlN, GaN and ZnO weren't checked against measurements.", "Against denser k-meshes, in three alloys, the semilocal permittivities, stiffnesses and e33 moved by 0.2% at most, and the shears' e by under 2%.", "In 8 polar cells VASP, along our DFT code's patterns of shifts, differed on average by 12.6% in the ions' part of ε33, 1.2% in e33 and 0.3% in C33.", "In 12 nitride alloys, the standard deviation between two or three quasi-random arrangements was 0 to 8% in e33, 1 to 12% in d33f and 0 to 5% in ε33."], "doubts": ["Some of these results are doubtful; see the notes after them."], "phases": {"wurtzite": {"static_permittivity_33": {"r²SCAN": 15.43, "HSE06": 14.9}, "static_permittivity_11": {"r²SCAN": 11.79, "HSE06": 11.28}, "optical_permittivity_33": {"r²SCAN": 6.5, "HSE06": 5.67}, "optical_permittivity_11": {"r²SCAN": 6.1, "HSE06": 5.36}, "e33_C_per_m2": {"r²SCAN": 1.41, "HSE06": 1.43}, "e31_C_per_m2": {"r²SCAN": -0.29, "HSE06": -0.25}, "e15_C_per_m2": {"r²SCAN": -0.21, "HSE06": -0.19}, "d33_pm_per_V": {"r²SCAN": 10.8, "HSE06": 10.9}, "d31_pm_per_V": {"r²SCAN": -3.3, "HSE06": -3.2}, "d15_pm_per_V": {"r²SCAN": -3.1, "HSE06": -2.8}, "d33f_pm_per_V": {"r²SCAN": 7.81, "HSE06": 8.07}, "e31f_C_per_m2": {"r²SCAN": -0.92, "HSE06": -0.89}, "thickness_coupling_kt2_percent": {"r²SCAN": 7.5, "HSE06": 8.0}, "C33_GPa": {"r²SCAN": 181, "HSE06": 177}, "C11_GPa": {"r²SCAN": 244, "HSE06": 244}, "C12_GPa": {"r²SCAN": 106, "HSE06": 104}, "C13_GPa": {"r²SCAN": 81, "HSE06": 79}, "C44_GPa": {"r²SCAN": 67, "HSE06": 69}, "sound_speed_along_c_km_per_s": {"r²SCAN": 5.98, "HSE06": 5.94}, "gap_eV": {"r²SCAN+rVV10": 0.3, "r²SCAN": 0.33, "PBEsol": 0.18, "LDA": 0.11, "HSE06": 1.17}, "lattice_constants_A": {"r²SCAN+rVV10": [3.297, 5.19], "r²SCAN": [3.304, 5.213], "PBEsol": [3.304, 5.201], "LDA": [3.273, 5.138], "HSE06": [3.305, 5.211]}, "no_value": {"r²SCAN+rVV10": "Its gap is under 0.3 eV, so no response was calculated.", "PBEsol": "Its gap is under 0.3 eV, so no response was calculated.", "LDA": "Its gap is under 0.3 eV, so no response was calculated."}, "what_explains_them_in_r²SCAN+rVV10": {"c_over_a": 1.574, "mean_u": 0.39, "least_and_most_buckling_of_a_column_A": [0.14, 0.72], "volume_per_cation_site_A3": 24.43, "density_g_per_cm3": 5.502, "by_element": {"Ga": {"coordination": 3.6, "bond_A": 1.936, "bader_charge_e": 1.64}, "Mg": {"coordination": 3.8, "bond_A": 2.062, "bader_charge_e": 1.7}, "W": {"coordination": 3.9, "bond_A": 1.873, "bader_charge_e": 2.46}, "N": {"coordination": 3.6, "bond_A": 1.962, "bader_charge_e": -1.76}}, "largest_shear_stress_that_the_held_shape_leaves_GPa": 0.4}}}, "changes": {"from": "GaN, stress-free", "the wurtzite phase's static permittivity along c": {"r²SCAN": 4.8, "HSE06": 4.62, "methods_agree_on_the_sign": "yes"}, "the wurtzite phase's e33, in C/m²": {"r²SCAN": 0.68, "HSE06": 0.66, "methods_agree_on_the_sign": "yes"}, "the wurtzite phase's d33 with its plane clamped, in pm/V": {"r²SCAN": 5.99, "HSE06": 6.15, "methods_agree_on_the_sign": "yes"}, "the wurtzite phase's thickness coupling kt², in %": {"r²SCAN": 6.1, "HSE06": 6.4, "methods_agree_on_the_sign": "yes"}, "the wurtzite phase's C33, in GPa": {"r²SCAN": -218, "HSE06": -224, "methods_agree_on_the_sign": "yes"}}, "r²SCAN+rVV10_structure_of_the_wurtzite_phase": {"cell_A": [[9.892, 0.0, 0.0], [0.0, 11.422, 0.0], [0.0, 0.0, 10.38]], "fractional_positions": {"Ga": "0.9980 0.0024 0.0103; 0.1570 0.2471 0.0044; 0.9962 0.0018 0.4937; 0.1624 0.2419 0.4954; 0.9913 0.1669 0.7577; 0.1590 0.4193 0.7517; 0.9973 0.6844 0.2590; 0.9868 0.5041 0.5027; 0.9868 0.6649 0.7617; 0.3422 0.1646 0.2574; 0.5203 0.4082 0.2532; 0.5103 0.2492 0.4706; 0.4922 0.9126 0.2551; 0.5174 0.9133 0.7493; 0.8355 0.2553 0.0131; 0.6687 0.0010 0.4971; 0.8334 0.2521 0.5017; 0.6824 0.1583 0.7505; 0.8362 0.4121 0.7555; 0.6852 0.5100 0.0082; 0.8441 0.9080 0.2526; 0.6714 0.5037 0.4886; 0.8279 0.7421 0.4996; 0.6658 0.6775 0.7564", "Mg": "0.9906 0.1627 0.2539; 0.9933 0.5029 0.9975; 0.1558 0.7490 0.0142; 0.1662 0.9189 0.2639; 0.1559 0.7527 0.4841; 0.3311 0.9943 0.0089; 0.5065 0.2455 0.0094; 0.3404 0.0028 0.4842; 0.5025 0.7459 0.0012; 0.3335 0.6804 0.2743; 0.3395 0.4962 0.4893; 0.5070 0.7554 0.4970; 0.3308 0.6722 0.6818; 0.6727 0.1660 0.2508; 0.8274 0.4159 0.2552; 0.8350 0.7459 0.0031; 0.6599 0.6728 0.2516; 0.8287 0.9090 0.7397", "W": "0.1639 0.4132 0.2540; 0.1582 0.9201 0.7367; 0.3309 0.1693 0.7499; 0.4990 0.4140 0.7505; 0.3308 0.4940 0.0040; 0.6722 0.0000 0.9991", "N": "0.9958 0.9970 0.1897; 0.1728 0.2577 0.1905; 0.9973 0.1686 0.4558; 0.1540 0.4092 0.4352; 0.0013 0.0055 0.6974; 0.1692 0.2477 0.6976; 0.0002 0.1687 0.9428; 0.1756 0.4107 0.9404; 0.0181 0.4901 0.1973; 0.1608 0.7485 0.2092; 0.9875 0.6586 0.4433; 0.1612 0.9285 0.4727; 0.0008 0.4953 0.6933; 0.1463 0.7649 0.7017; 0.0007 0.6646 0.9379; 0.1573 0.9258 0.9178; 0.3367 0.0094 0.2015; 0.4937 0.2515 0.2005; 0.3350 0.1813 0.4514; 0.5129 0.4126 0.4413; 0.3341 0.0104 0.7068; 0.5000 0.2483 0.7104; 0.3217 0.1730 0.9253; 0.4938 0.4198 0.9331; 0.3259 0.4911 0.1896; 0.4920 0.7603 0.1925; 0.3301 0.6655 0.4772; 0.5136 0.9268 0.4371; 0.3385 0.4804 0.6981; 0.5058 0.7577 0.7042; 0.3251 0.6393 0.9520; 0.5139 0.9287 0.9384; 0.6724 0.9933 0.1755; 0.8343 0.2527 0.1894; 0.6734 0.1672 0.4520; 0.8322 0.4140 0.4563; 0.6625 0.0063 0.6879; 0.8350 0.2496 0.6958; 0.6755 0.1605 0.9406; 0.8251 0.4096 0.9381; 0.6581 0.4994 0.1860; 0.8358 0.7512 0.1975; 0.6706 0.6604 0.4496; 0.8343 0.9168 0.4455; 0.6548 0.4877 0.6975; 0.8313 0.7378 0.6885; 0.6666 0.6575 0.9362; 0.8297 0.9291 0.9413"}}, "notes_on_the_results": {"doubts": ["In r²SCAN the wurtzite phase's gap is under 0.6 eV, where a functional's error in the gap can weigh heavily on the responses."]}, "run_times": ["one phase's search with PET-MAD, and its r²SCAN+rVV10 relaxations in our DFT code, 2 runs (96 atoms): 272 to 276 s each on 8 vCPUs (Intel Xeon).", "r²SCAN+rVV10 relaxations and responses to fields and strains, for 1 phase, in our DFT code (96 atoms): 295 s on 16 vCPUs (Intel Xeon).", "the phases relaxed again in r²SCAN, in our DFT code, with steps from PET-MAD (96 atoms): 95 s on 8 vCPUs (Intel Xeon).", "r²SCAN relaxations and responses to fields and strains, for 1 phase, in our DFT code (96 atoms): 3,992 s on 16 vCPUs (AMD EPYC).", "the phases relaxed again in PBEsol, in our DFT code, with steps from PET-MAD (96 atoms): 69 s on 8 vCPUs (Intel Xeon).", "PBEsol relaxations and responses to fields and strains, for 1 phase, in our DFT code (96 atoms): 78 s on 16 vCPUs (Intel Xeon).", "the phases relaxed again in LDA, in our DFT code, with steps from PET-MAD (96 atoms): 58 s on 8 vCPUs (AMD EPYC).", "LDA relaxations and responses to fields and strains, for 1 phase, in our DFT code (96 atoms): 46 s on 16 vCPUs (Intel Xeon).", "HSE06 relaxations and responses to fields and strains, for 1 phase, in our DFT code (96 atoms): 10,854 s on 16 vCPUs (AMD EPYC)."]}